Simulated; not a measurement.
{"formula": "Mg5Sn2", "space_group": "Cmcm", "property": "electric field gradients and quadrupole couplings", "method": {"name": "r²SCAN", "program": "dft", "known_error": "In our tests on 74 crystals, 83 quadrupole couplings of various elements lay typically 10% from the measured ones, and within 25% four times in five, though small ones can be far off."}, "notes": ["The gradients are for atoms at rest. Vzz is the tensor's principal value of largest size. A coupling is the size of eQVzz/h, for the isotope's tabulated quadrupole moment Q (Stone, IAEA, INDC(NDS)-0833, 2021). A site's number counts its element's sites in the structure's order.", "Spin–orbit coupling is left out, which can move the gradients at and beside Sn. In our tests it moved some heavy elements' by next to nothing, and Bi's in Bi₂Se₃ by over half."], "caution": "Some of these results are doubtful; see the notes after them.", "values": {"sites": {"Mg1": {"Vzz_1e21_V_per_m2": 0.44, "asymmetry": 0.47, "Vzz_axis": "along c", "isotope": "25Mg", "quadrupole_coupling_size_MHz": 2.11, "highest_NQR_line_MHz": 0.608}, "Mg2": {"Vzz_1e21_V_per_m2": -0.14, "asymmetry": 0.05, "Vzz_axis": "along b", "isotope": "25Mg", "quadrupole_coupling_size_MHz": 0.655, "highest_NQR_line_MHz": 0.196}, "Mg3": {"Vzz_1e21_V_per_m2": 0.51, "asymmetry": 0.4, "Vzz_axis": "along a", "isotope": "25Mg", "quadrupole_coupling_size_MHz": 2.44, "highest_NQR_line_MHz": 0.711}, "Mg4": {"Vzz_1e21_V_per_m2": -0.72, "asymmetry": 0.05, "Vzz_axis": "along b (towards a neighbouring Sn)", "isotope": "25Mg", "quadrupole_coupling_size_MHz": 3.45, "highest_NQR_line_MHz": 1.04}, "Mg5": {"Vzz_1e21_V_per_m2": -0.61, "asymmetry": 0.1, "Vzz_axis": "along b (towards a neighbouring Sn)", "isotope": "25Mg", "quadrupole_coupling_size_MHz": 2.92, "highest_NQR_line_MHz": 0.873}, "Sn1": {"Vzz_1e21_V_per_m2": -5.62, "asymmetry": 0.34}, "Sn2": {"Vzz_1e21_V_per_m2": -4.0, "asymmetry": 0.07}}}, "structure": {"cell": {"a": 4.418, "b": 34.01, "c": 4.428}, "sites": [["Mg", "4c", 0, 0.0341, 0.25], ["Mg", "4c", 0, 0.25, 0.25], ["Mg", "4c", 0, 0.4645, 0.25], ["Mg", "4c", 0, 0.677, 0.25], ["Mg", "4c", 0, 0.8922, 0.25], ["Sn", "4c", 0, 0.5927, 0.25], ["Sn", "4c", 0, 0.807, 0.25]], "relaxed_in": "r²SCAN", "starting_structure": "a calculated one from the Alexandria database"}, "ground_state": {"method": "r²SCAN", "program": "dft", "energy_above_hull_meV_per_atom": 85, "magnetic_order": "none"}, "notes_on_the_results": {"notes": ["At Sn1 and Sn2, a coarser mesh of k-points may change the gradient by up to a quarter, or by 0.04 × 10²¹ V/m² where it is small."]}, "run_times": {"this_property": ["r²SCAN single point with electric field gradients, 2 runs (14 atoms): 14 s (495 k-points) and 29 s (720 k-points) on 16 vCPUs (Intel Xeon)."]}}